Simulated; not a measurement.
{"formula": "MgNbRu2", "space_group": "P4/mmm", "property": "relaxed structure and formation energy", "method": {"name": "r²SCAN", "program": "dft", "known_error": "On alloys and other crystals with few anions or none in our tests, it missed measured formation enthalpies by 0.05 eV per atom and volumes by 1.5% on average. Its competing phases and elements may have used any of our builds. Put on one zero, their energies agreed within 0.13 meV per atom in nine of ten, but about one magnetic run in fifty ended in another state."}, "notes": ["A learned potential took the relaxation's first steps, and DFT finished it. No distortion of lower symmetry was looked for, except any that an order of spins or orbitals brings, so the crystal may be unstable against one.", "The hull is built from a list of measured and predicted phases of these elements, in the same method. Most of those were relaxed by a learned potential and then loosely by DFT, which in a few left the potential's cell as it was.", "In our tests the cohesive energies of 22 transition metals missed by 0.4 eV per atom on average, and a compound carries its elements' errors in proportion.", "The states at the Fermi level are averaged over about 0.1 eV.", "The formation energy is relative to hcp Mg, bcc Nb and hcp Ru."], "values": {"formation_energy_eV_per_atom": -0.258, "energy_above_hull_meV_per_atom": 54, "cohesive_energy_eV_per_atom": 5.44, "band_gap_eV": 0.0, "states_at_fermi_level_per_eV_per_atom": 0.55, "unenhanced_sommerfeld_coefficient_mJ_per_K2_per_mol_of_atoms": 1.29, "density_g_per_cm3": 8.79, "volume_Å3_per_atom": 15.09, "magnetic_order": "none", "dimensions_of_bonding": 3, "is_polar": false, "nearest_neighbours_Å": {"Mg–Ru": 2.7, "Nb–Ru": 2.7}, "neighbours": {"Mg": "8 Ru at 2.70 Å, 4 Nb at 3.09 Å and 2 Mg at 3.15 Å", "Nb": "8 Ru at 2.70 Å, 4 Mg at 3.09 Å and 2 Nb at 3.15 Å", "Ru": "4 Mg at 2.70 Å, 4 Nb at 2.70 Å and 6 Ru (4 at 3.09 and 2 at 3.15 Å)"}, "lowest_mixture_of_other_formulas": [{"formula": "MgNb2Ru3", "space_group": "P4/mmm", "share_of_atoms": 0.75, "formation_energy_eV_per_atom": -0.361, "structure_is_from": "OQMD"}, {"formula": "Mg3Ru2", "space_group": "P4_132", "share_of_atoms": 0.208, "formation_energy_eV_per_atom": -0.138, "structure_is_from": "the Materials Project"}, {"formula": "Ru", "share_of_atoms": 0.042}], "energy_above_that_mixture_meV_per_atom": 42}, "structure": {"cell": {"a": 4.376, "c": 3.151}, "sites": [["Mg", "1a", 0, 0, 0], ["Nb", "1c", 0.5, 0.5, 0], ["Ru", "2e", 0, 0.5, 0.5]], "relaxed_in": "r²SCAN", "before_relaxation": {"source": "a calculated one from the Open Quantum Materials Database", "space_group": "P4/mmm", "cell": {"a": 4.399, "c": 3.176}, "sites": [["Mg", "1a", 0, 0, 0], ["Nb", "1c", 0.5, 0.5, 0], ["Ru", "2e", 0, 0.5, 0.5]]}}, "notes_on_the_results": {"notes": ["The crystal lies 54 meV per atom above another structure of this formula, one from OQMD in space group P4/mmm too but with its atoms arranged differently. That structure has a formation energy of −0.312 eV per atom and 15.3 Å³ per atom, and is listed with 4 atoms in its primitive cell. On its own mesh of k-points, that structure's gap is zero in r²SCAN.", "No lower state came from starting with parallel spins."]}, "run_times": {"relaxation_and_ground_state": ["The learned potential PET-MAD, first guess at the structure, which DFT may not use (4 atoms): 8 s on 4 vCPUs (AMD EPYC).", "r²SCAN single point, 4 runs (4 atoms): from 5 s (504 k-points, light settings) to 9 s (504 k-points, spin-polarised, light settings) on 4 vCPUs (Intel Xeon), summing to 28 s.", "r²SCAN relaxation (4 atoms, 588 k-points, 4 steps): 8 s on 4 vCPUs (Intel Xeon).", "r²SCAN relaxation (4 atoms, 3,388 k-points, 4 steps): 6 s on 16 vCPUs (Intel Xeon).", "r²SCAN single point with band energies (4 atoms, 700 k-points, bands at 328 k-points): 11 s on 4 vCPUs (Intel Xeon).", "Together these used 5.3 vCPU-minutes."]}}